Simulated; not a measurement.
{"title": "SiH₂Cl₂(g) → SiHCl₂* + H*, at an adatom and the nearest rest atom (bare Ge and bare Ge) on Ge(111)-2×2 with adatoms", "sort": "dissociative adsorption", "process": "epitaxy on Ge from the vapour, or its doping, pretreatment or contamination", "equation": "SiH₂Cl₂(g) → SiHCl₂* + H*", "surface": "Ge(111)-2×2 with adatoms: one adatom over a second-layer atom (the T4 site) and one rest atom in each 2×2 unit, as a model of the clean face's larger reconstruction. It is clean. The site is an adatom and the nearest rest atom (Ge and Ge), which are bare. In the equation, * marks a group on the surface.", "molecules": ["dichlorosilane"], "series": [{"series": "dissociative adsorption, as the crystal changes (reaction: SiH₂Cl₂(g) → SiHCl₂* + H*; face: (111)-2×2 with adatoms; cover of the other sites: none; site: an adatom and the nearest rest atom)", "what_changes": "the crystal", "here": "Ge, at an adatom and the nearest rest atom (bare Ge and bare Ge)"}, {"series": "dissociative adsorption, as the face changes (reaction: SiH₂Cl₂(g) → SiHCl₂* + H*; crystal: Ge; cover of the other sites: none)", "what_changes": "the face", "here": "(111)-2×2 with adatoms, at an adatom and the nearest rest atom (bare Ge and bare Ge)"}, {"series": "dissociative adsorption, as the reaction changes (crystal: Ge; face: (111)-2×2 with adatoms; cover of the other sites: none; at an adatom and the nearest rest atom (bare Ge and bare Ge))", "what_changes": "the reaction", "here": "SiH₂Cl₂(g) → SiHCl₂* + H*"}], "method": {"slab": "The slab has 8 atomic layers, and was built at the bulk's r²SCAN+rVV10 lattice constants. Its lowest two layers are held, as is the underside's ending of H. The top's reconstruction and cover were chosen, and weren't tested against others. For this record DFT relaxed all but the 36 held atoms of the slab's 111 (Ge₉₉H₁₂), in a periodic cell of 13.86 by 13.86 Å at 60° (1.66 nm²) that is 30 Å high.", "dft": "Plane-wave PAW DFT in our DFT code, with a cutoff of 510 eV (around which the plane waves fade out), a 2×2 mesh of k-points shifted from Γ by 0.5 and 0.5 of a step, Gaussian smearing of 0.02 eV and a dipole correction. Each gas is one molecule in a box, at the same cutoff. Structures were converged on r²SCAN+rVV10's own forces, to 0.03 eV/Å unless a doubt says otherwise, by our optimiser, in which a learned potential only chooses the next point. Each energy is then a single point with a search for lower electronic states, magnetic ones included. The values in HSE06-D3(BJ), rev-vdW-DF2 and RPBE are such single points on r²SCAN+rVV10's structures, and not those methods' own minima or saddles. RPBE has no dispersion term, so can put a state that dispersion binds, as it does a large adsorbed molecule, far too high.", "search": "Paths were searched with the potential PET-MAD (PET-MAD-S 1.6, learned from r²SCAN without spin), with D3(BJ) added. From 4 choices of reacting atoms it relaxed 107 poses with the bonds half made, tried to climb from 19 of them to saddles, and drove the bonds from 10 other starts, and found 15 paths, repeats included. The choices were of these sorts: SiHCl₂ goes to the Ge adatom and H to the Ge rest atom; SiHCl₂ goes to the Ge rest atom and H to the Ge adatom. 4 of the lowest paths were then tried in DFT. The record gives one that runs downhill from the gas if there is one, and otherwise the lowest, preferring those without side reactions. Each saddle has a negative curvature in DFT, and was followed down on both sides. A lower path, or another reaction altogether, may exist. Any barrier between the gas and the path's start wasn't searched for in DFT. For the product, DFT also began from a like step's form, with this step's elements put in and relaxed on a learned potential.", "zero_point_terms": "They are harmonic, from the vibrations of 16 atoms at and around the reacting bonds, with all the others held. Each is for r²SCAN+rVV10's own states, and needn't suit a method whose value is between others.", "warnings": "The optimiser's points go through the program's interface for dynamics, which can warn of a trajectory's energy whenever the search jumps to an unrelated structure. A real change of electronic state at a given structure shows against its single point, and is then listed as a doubt."}, "known_errors": ["This sort of step missed our check against measurements. Against 3 measured activation energies of hydrides' and HCl's sticking on Si(001) and Ge(001), with zero-point terms added and the lowest of our mechanisms for each, r²SCAN+rVV10 was off by 0.33 eV on average (98% of their mean size), and too low in each. On the same structures the error was 0.26 eV (77%) in HSE06-D3(BJ), 0.21 eV (62%) in rev-vdW-DF2, 0.19 eV (57%) in RPBE. An apparent activation energy of sticking is only a rough measure of the saddle's energy from the gas.", "In 94 random steps of this kind, a second search with two to four times the tries found a path more than 0.1 eV lower, or one with no barrier, in 6, where barriers averaged 1.0 eV. Six slower ones hadn't ended, and neither search can find a mechanism that wasn't among its routes.", "On our structures, mostly of non-metals, VASP's single points repeated 133 of r²SCAN+rVV10's barriers to 0.008 eV on average (1% of their mean size), and 159 reaction energies to 0.012 eV (1%). A finer k-mesh moved such values by under 0.01 eV on average (under 1%), and by 0.17 eV at most.", "Energies are electronic ones, extrapolated to no smearing, with no zero-point, thermal or entropy terms and no spin–orbit coupling. They hold for this slab and coverage, and the slab's size wasn't varied for this case."], "reacting_bonds": {"site_and_mechanism": "SiHCl₂ goes to the Ge rest atom and H to the Ge adatom", "bonds_to_form": ["Si112–Ge3", "H115–Ge110"], "bonds_to_break": ["Si112–H115"], "bonds_free_to_break_or_stay": ["Ge110–Ge4"]}, "outcome": "One saddle was found on the path.", "values": [{"quantity": "barrier", "definition": "The energy of the saddle less that of the adsorbed complex. The path itself starts 0.06 eV above the latter, and no barrier between those two was calculated.", "eV": {"r²SCAN+rVV10": 0.62, "HSE06-D3(BJ)": 0.64, "rev-vdW-DF2": 0.67, "RPBE": 0.8}, "agreement": "The slab's 3 methods with dispersion span 0.05 eV, or 8% of r²SCAN+rVV10's value.", "zero_point_term_to_add_eV": {"r²SCAN+rVV10": -0.04}}, {"quantity": "saddle's energy from the gas", "definition": "The energy of the saddle less that of the reactants apart. It's negative where the saddle lies below the gas's level.", "eV": {"r²SCAN+rVV10": 0.24, "HSE06-D3(BJ)": 0.07, "rev-vdW-DF2": 0.3, "RPBE": 1.0}, "agreement": "The slab's 3 methods with dispersion agree on the sign, and span 0.23 eV, or 96% of r²SCAN+rVV10's value. RPBE, without dispersion, has the same sign as r²SCAN+rVV10.", "zero_point_term_to_add_eV": {"r²SCAN+rVV10": -0.03}}, {"quantity": "reverse barrier", "definition": "The energy of the saddle less that of the path's end.", "eV": {"r²SCAN+rVV10": 0.52, "HSE06-D3(BJ)": 0.55, "rev-vdW-DF2": 0.42, "RPBE": 0.3}, "agreement": "The slab's 3 methods with dispersion span 0.13 eV, or 25% of r²SCAN+rVV10's value.", "zero_point_term_to_add_eV": {"r²SCAN+rVV10": -0.01}}, {"quantity": "largest rise", "definition": "Each method's own largest rise from one state to a later one, between the reactants and the products, among the states that it calculated. In r²SCAN+rVV10 it's from the adsorbed complex to the saddle.", "eV": {"r²SCAN+rVV10": 0.62, "HSE06-D3(BJ)": 0.64, "rev-vdW-DF2": 0.67, "RPBE": 1.0}, "agreement": "The slab's 3 methods with dispersion span 0.05 eV, or 8% of r²SCAN+rVV10's value.", "zero_point_term_to_add_eV": {"r²SCAN+rVV10": -0.04}}, {"quantity": "adsorption energy", "definition": "The energy of the adsorbed complex less that of the reactants apart. It's negative where the gas binds, before it reacts. Only places near the reacting sites were searched.", "eV": {"r²SCAN+rVV10": -0.38, "HSE06-D3(BJ)": -0.56, "rev-vdW-DF2": -0.37, "RPBE": 0.19}, "agreement": "The slab's 3 methods with dispersion agree on the sign, and span 0.19 eV, or 50% of r²SCAN+rVV10's value. RPBE, without dispersion, has the opposite sign to r²SCAN+rVV10.", "zero_point_term_to_add_eV": {"r²SCAN+rVV10": 0.01}}, {"quantity": "reaction energy", "definition": "The energy of the path's end less that of the reactants apart. It's negative where the step releases energy. The product is the minimum in which this path ends, and may not be the lowest.", "eV": {"r²SCAN+rVV10": -0.27, "HSE06-D3(BJ)": -0.48, "rev-vdW-DF2": -0.12, "RPBE": 0.69}, "agreement": "The slab's 3 methods with dispersion agree on the sign, and span 0.36 eV, or 133% of r²SCAN+rVV10's value. RPBE, without dispersion, has the opposite sign to r²SCAN+rVV10.", "zero_point_term_to_add_eV": {"r²SCAN+rVV10": -0.03}}, {"quantity": "reaction energy to the lowest product found", "definition": "The same equation's energy, to the lowest product found, which DFT relaxed from a form that this or a like step had reached. This case's series take this value. Its route or site, before it relaxed: SiHCl₂ goes to the Ge rest atom and H to the Ge adatom. In it Ge3 is bonded to Si112, Ge15, Ge14 and Ge17; Ge4 is bonded to Ge16, Ge13, Ge18 and Ge110; Ge110 is bonded to H115, Ge2, Ge6, Ge4 and Ge16; Si112 is bonded to H116, Cl114, Cl113 and Ge3; H115 is bonded to Ge110.", "eV": {"r²SCAN+rVV10": -1.07, "HSE06-D3(BJ)": -1.34, "rev-vdW-DF2": -0.74, "RPBE": -0.16}, "agreement": "The slab's 3 methods with dispersion agree on the sign, and span 0.60 eV, or 56% of r²SCAN+rVV10's value. RPBE, without dispersion, has the same sign as r²SCAN+rVV10."}], "rate_constants": {"about": "log₁₀ of rates in s⁻¹ over one saddle at one site, by harmonic transition-state theory. Each takes its method's energies, and r²SCAN+rVV10's quantum vibrations of the atoms that the zero-point terms cover, with those under 50 cm⁻¹ raised to that. The spread is that of the methods with dispersion. It isn't the whole error, since tunnelling, other paths, anharmonic motion and the other atoms' entropy are left out. None is given where a barrier is too low for the theory, or from a molecule that the method binds by under 3kT. They haven't been checked against measurements, and aren't rates of growth or etching.", "tables": [{"of": "From the gas over the saddle. It's for a free site and an ideal gas at 1 Torr, and holds while adsorbed molecules mostly desorb again. None is given where they would mostly fill the site.", "rates": [{"celsius": 300, "log10_per_second": {"r²SCAN+rVV10": -1.6, "HSE06-D3(BJ)": -0.1, "rev-vdW-DF2": -2.1, "RPBE": -8.2}, "spread_in_decades": 2.0}, {"celsius": 400, "log10_per_second": {"r²SCAN+rVV10": -1.2, "HSE06-D3(BJ)": 0.1, "rev-vdW-DF2": -1.6, "RPBE": -6.8}, "spread_in_decades": 1.7}, {"celsius": 500, "log10_per_second": {"r²SCAN+rVV10": -0.9, "HSE06-D3(BJ)": 0.2, "rev-vdW-DF2": -1.2, "RPBE": -5.8}, "spread_in_decades": 1.4}]}, {"of": "From the adsorbed complex over the saddle. The molecule can desorb instead, so this doesn't rank gases by how readily they react.", "rates": [{"celsius": 300, "log10_per_second": {"r²SCAN+rVV10": 6.2, "HSE06-D3(BJ)": 6.0, "rev-vdW-DF2": 5.8, "RPBE": null}, "spread_in_decades": 0.4}, {"celsius": 400, "log10_per_second": {"r²SCAN+rVV10": 6.9, "HSE06-D3(BJ)": 6.8, "rev-vdW-DF2": 6.6, "RPBE": null}, "spread_in_decades": 0.3}, {"celsius": 500, "log10_per_second": {"r²SCAN+rVV10": 7.5, "HSE06-D3(BJ)": 7.4, "rev-vdW-DF2": 7.2, "RPBE": null}, "spread_in_decades": 0.3}]}, {"of": "Backwards from the path's end over the saddle.", "rates": [{"celsius": 300, "log10_per_second": {"r²SCAN+rVV10": 7.7, "HSE06-D3(BJ)": 7.4, "rev-vdW-DF2": 8.6, "RPBE": 9.6}, "spread_in_decades": 1.2}, {"celsius": 400, "log10_per_second": {"r²SCAN+rVV10": 8.4, "HSE06-D3(BJ)": 8.1, "rev-vdW-DF2": 9.1, "RPBE": 10.0}, "spread_in_decades": 1.0}, {"celsius": 500, "log10_per_second": {"r²SCAN+rVV10": 8.9, "HSE06-D3(BJ)": 8.7, "rev-vdW-DF2": 9.5, "RPBE": 10.3}, "spread_in_decades": 0.8}]}]}, "notes": ["HSE06-D3(BJ)'s values are less sure, since the program warned of the saddle (dispersion reference change)."], "states": {"about": "All of these are r²SCAN+rVV10's, unless a key names another method. An atom's number is its place in the cell, and a bonded neighbour is any atom within about 1.3 times the sum of the covalent radii, which at a saddle can be a mere contact. Energies count from the surface before the step, with any arriving gas far away. An imaginary wavenumber is from DFT's curvature along a direction that the optimiser's model gave, so its size is a lower limit. Stiff vibrations are the harmonic ones above 1300 cm⁻¹, of the atoms around the reacting bonds alone. Bader's charges are left out where their basins were doubtful, and on a slab with covalent bonds between like atoms, where their signs can mislead. Löwdin's are on another scale, and are too positive by the electrons that their orbitals miss, as their mean shows. A slab's gap and edges are those of the whole thin slab at its k-points, surface states and underside included, so they aren't the material's own. Those points omit Γ, so they can overstate even the slab's gap, and serve only to compare states. Where a molecule has no bound empty level, its LUMO is a state of its box. The dipole is the whole cell's, and is positive where its positive end is on top.", "in_order": [{"state": "the surface before the step", "is": "a minimum", "lengths_Å": {"Ge110–Ge4": 2.63}, "bonded_neighbours_Å": {"Ge3": "Ge14 2.48, Ge17 2.48, Ge15 2.48", "Ge4": "Ge16 2.49, Ge13 2.50, Ge18 2.50, Ge110 2.63", "Ge110": "Ge16 2.59, Ge2 2.62, Ge4 2.63, Ge6 2.63"}, "loewdin_charges_e": {"Ge3": -0.09, "Ge4": 0.03, "Ge110": 0.11, "mean of all atoms": 0.03}, "gap_eV": {"r²SCAN+rVV10": 0.6, "HSE06-D3(BJ)": 0.87}, "band_edges_from_the_vacuum_eV": {"r²SCAN+rVV10": {"highest_filled": -4.81, "lowest_empty": -4.21}, "HSE06-D3(BJ)": {"highest_filled": -4.88, "lowest_empty": -4.01}}, "dipole_e_Å": -0.26}, {"state": "the arriving gas", "is": "a molecule of SiH₂Cl₂", "lengths_Å": {"Si112–H115": 1.47}, "stiff_vibrations_per_cm": [2268, 2280], "bonded_neighbours_Å": {"Si112": "H115 1.47, H116 1.47, Cl113 2.04, Cl114 2.04", "H115": "Si112 1.47"}, "loewdin_charges_e": {"Si112": 0.97, "H115": -0.08, "mean of all atoms": 0.07}, "homo_lumo_gap_eV": {"r²SCAN+rVV10": 7.38, "HSE06-D3(BJ)": 8.03}}, {"state": "the adsorbed complex", "is": "a minimum off the path, the lowest that was found with the gas whole, which may lie at another site", "energy_eV": -0.38, "lengths_Å": {"Si112–H115": 1.47, "H116–Ge10": 2.89, "Si112–Ge12": 3.78}, "stiff_vibrations_per_cm": [2236, 2257], "bonded_neighbours_Å": {"Ge10": "Ge19 2.49, Ge22 2.50, Ge24 2.50, Ge111 2.63", "Ge12": "Ge23 2.49, Ge22 2.50, Ge14 2.50, Ge109 2.63", "Si112": "H115 1.47, H116 1.48, Cl113 2.04, Cl114 2.04", "H115": "Si112 1.47", "H116": "Si112 1.48"}, "loewdin_charges_e": {"Ge10": 0.02, "Ge12": 0.0, "Si112": 0.93, "H115": -0.09, "H116": -0.11, "mean of all atoms": 0.03}, "gap_eV": {"r²SCAN+rVV10": 0.58, "HSE06-D3(BJ)": 0.85}, "dipole_e_Å": -0.42}, {"state": "the path's start", "is": "a minimum", "energy_eV": -0.32, "lengths_Å": {"Si112–Ge3": 3.76, "H115–Ge110": 3.08, "Si112–H115": 1.47, "Ge110–Ge4": 2.62}}, {"state": "the saddle", "is": "a saddle", "energy_eV": 0.24, "lengths_Å": {"Si112–Ge3": 2.49, "H115–Ge110": 1.92, "Si112–H115": 1.61, "Ge110–Ge4": 3.06}, "angles_deg": {"H115–Si112–Ge3": 72, "Si112–H115–Ge110": 140, "Ge4–Ge110–H115": 154}, "imaginary_wavenumber_per_cm": 50, "stiff_vibrations_per_cm": [1416, 2209], "bonded_neighbours_Å": {"Ge3": "Ge14 2.43, Ge17 2.44, Ge15 2.44, Si112 2.49", "Ge4": "Ge16 2.48, Ge13 2.51, Ge18 2.51", "Ge110": "H115 1.92, Ge2 2.60, Ge6 2.65, Ge16 2.72", "Si112": "H116 1.48, H115 1.61, Cl113 2.11, Cl114 2.16, Ge3 2.49", "H115": "Si112 1.61, Ge110 1.92"}, "loewdin_charges_e": {"Ge3": -0.04, "Ge4": -0.06, "Ge110": 0.21, "Si112": 0.79, "H115": -0.13, "mean of all atoms": 0.03}, "gap_eV": {"r²SCAN+rVV10": 0.53, "HSE06-D3(BJ)": 0.78}, "dipole_e_Å": -0.7}, {"state": "the path's end", "is": "a minimum", "energy_eV": -0.27, "lengths_Å": {"Si112–Ge3": 2.38, "H115–Ge110": 1.61, "Si112–H115": 2.32, "Ge110–Ge4": 3.57}, "stiff_vibrations_per_cm": [1714, 2224], "bonded_neighbours_Å": {"Ge3": "Si112 2.38, Ge15 2.43, Ge14 2.44, Ge17 2.44", "Ge4": "Ge13 2.50, Ge18 2.50, Ge16 2.50", "Ge110": "H115 1.61, Ge2 2.59, Ge6 2.61, Ge16 2.80", "Si112": "H116 1.48, Cl114 2.06, Cl113 2.08, Ge3 2.38", "H115": "Ge110 1.61"}, "loewdin_charges_e": {"Ge3": -0.04, "Ge4": -0.08, "Ge110": 0.13, "Si112": 0.8, "H115": -0.11, "mean of all atoms": 0.03}, "gap_eV": {"r²SCAN+rVV10": 0.42, "HSE06-D3(BJ)": 0.66}, "dipole_e_Å": -0.46}]}, "structures": {"about": "Positions in Å of the reacting groups and the atoms that hold them, with the vacuum along +z. The slab is periodic in its plane, so two bonded atoms may be printed a cell apart. The minima and saddles are r²SCAN+rVV10's.", "the path's start": "Ge2 9.29 0.10 18.02; Ge3 5.76 1.99 18.74; Ge4 12.60 2.01 18.01; Ge6 9.29 3.92 18.04; Ge13 13.77 -0.14 17.50; Ge14 6.85 0.14 17.50; Ge15 3.62 2.01 17.50; Ge16 10.38 2.02 16.86; Ge17 6.84 3.86 17.51; Ge18 13.77 4.15 17.50; Ge110 10.41 2.00 19.45; Si112 7.19 0.89 22.04; Cl113 7.39 -0.96 21.17; Cl114 8.08 0.84 23.88; H115 7.89 1.88 21.22; H116 5.75 1.17 22.22", "the saddle": "Ge2 9.30 0.07 18.00; Ge3 5.81 2.00 18.30; Ge4 12.66 2.00 18.38; Ge6 9.31 3.95 17.99; Ge13 13.76 -0.08 17.52; Ge14 6.90 0.03 17.38; Ge15 3.51 2.01 17.48; Ge16 10.58 2.01 17.04; Ge17 6.91 3.98 17.38; Ge18 13.76 4.09 17.52; Ge110 9.88 1.98 19.66; Si112 6.70 2.09 20.62; Cl113 5.08 0.99 21.42; Cl114 8.12 1.43 22.10; H115 7.96 2.02 19.62; H116 6.54 3.52 20.95", "the path's end": "Ge2 9.31 0.05 18.06; Ge3 5.81 2.00 18.15; Ge4 12.80 2.00 18.50; Ge6 9.32 3.98 18.05; Ge13 13.80 -0.05 17.49; Ge14 6.93 -0.02 17.38; Ge15 3.49 2.01 17.39; Ge16 10.65 2.01 17.22; Ge17 6.93 4.03 17.38; Ge18 13.79 4.06 17.48; Ge110 9.45 2.01 19.75; Si112 5.73 1.99 20.52; Cl113 3.75 2.14 21.13; Cl114 6.42 0.22 21.32; H115 7.85 2.03 19.58; H116 6.42 3.11 21.19"}, "run_times": ["relaxations with the learned potential PET-MAD and D3(BJ) (111 atoms): 57 s on 8 vCPUs (AMD EPYC).", "search for the step's paths with the learned potential PET-MAD and D3(BJ) (116 atoms): 1,973 s on 16 vCPUs (AMD EPYC).", "r²SCAN+rVV10 relaxation in our DFT code, with the learned potential PET-MAD choosing the steps, 8 runs (111 to 116 atoms): 97 to 612 s each on 16 vCPUs (AMD EPYC, AMD EPYC 9755, Intel Xeon).", "r²SCAN+rVV10 single point in our DFT code, with a search for lower electronic states, 11 runs (111 to 116 atoms): 331 to 1,054 s each on 16 vCPUs (AMD EPYC, AMD EPYC 9755, Intel Xeon).", "r²SCAN+rVV10 relaxation of a molecule in our DFT code, with the learned potential PET-MAD choosing the steps (5 atoms): 17 s on 8 vCPUs (AMD EPYC).", "r²SCAN+rVV10 single point of a molecule in our DFT code, with a search for lower electronic states (5 atoms): 21 s on 8 vCPUs (AMD EPYC).", "r²SCAN+rVV10 search for saddles and their ends in our DFT code, with the learned potential PET-MAD choosing the steps (116 atoms): 8,658 s on 16 vCPUs (Intel Xeon).", "rev-vdW-DF2 single point in our DFT code, with a search for lower electronic states, 2 runs (111 to 116 atoms): 720 to 1,041 s each on 16 vCPUs (AMD EPYC 9755, Intel Xeon).", "RPBE single point in our DFT code, with a search for lower electronic states, 2 runs (111 to 116 atoms): 260 to 650 s each on 16 vCPUs (AMD EPYC, AMD EPYC 9755).", "HSE06-D3(BJ) single point in our DFT code, with a search for lower electronic states (116 atoms): 41 s on one H100.", "rev-vdW-DF2 single point of a molecule in our DFT code, with a search for lower electronic states (5 atoms): 11 s on 8 vCPUs (AMD EPYC).", "RPBE single point of a molecule in our DFT code, with a search for lower electronic states (5 atoms): 7 s on 8 vCPUs (AMD EPYC).", "HSE06-D3(BJ) single point of a molecule in our DFT code, with a search for lower electronic states (5 atoms): 16 s on 8 vCPUs (AMD EPYC).", "HSE06-D3(BJ) single point in our DFT code, with a search for lower electronic states (111 atoms): 1,882 s on 32 vCPUs (Intel Xeon).", "rev-vdW-DF2 single points on 3 structures in our DFT code, with a search for lower electronic states (116 atoms): 814 s on 16 vCPUs (AMD EPYC).", "RPBE single points on 3 structures in our DFT code, with a search for lower electronic states (116 atoms): 1,323 s on 16 vCPUs (Intel Xeon).", "HSE06-D3(BJ) single points on 3 structures in our DFT code, with a search for lower electronic states (116 atoms): 7,392 s on 32 vCPUs (Intel Xeon).", "r²SCAN+rVV10 force constants by finite differences in our DFT code, 4 runs (111 to 116 atoms): 2,016 to 4,206 s each on 16 vCPUs (AMD EPYC, Intel Xeon).", "r²SCAN+rVV10 force constants by finite differences in our DFT code (5 atoms): 58 s on 8 vCPUs (AMD EPYC).", "search for the lowest product with the learned potential PET-MAD and D3(BJ) (116 atoms): 318 s on 16 vCPUs (AMD EPYC)."]}